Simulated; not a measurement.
{"formula": "MnGa2Se3S", "space_group": "P1", "property": "surface energy and band edges", "of": {"face": "(0 1 0)", "terminations": ["Mn, with Se at 0.60 Å beneath it as cut", "Se, with Ga at 0.68 Å beneath it as cut"]}, "method": {"name": "r²SCAN on a slab", "program": "dft"}, "notes": ["The cut breaks 5.9 Mn–Se (2.54 Å) and 2.9 Ga–Se (2.41 Å) bonds per nm², for the two new faces together.", "The slab's two sides differ, so its energy and stress are their means, and any pair of numbers is in the order of the terminations.", "The slab is bare and stoichiometric. A learned potential (PET-OMat) chose its cut.", "The remaining notes are on the crystal's structure and ground state.", "r²SCAN can choose the wrong magnetic order, or give one to a crystal that really has none."], "caution": "Some of these results are doubtful; see the notes after them.", "structure": {"cell": {"a": 5.617, "b": 5.674, "c": 6.647, "alpha": 115.18, "beta": 114.21, "gamma": 90.54}, "sites": [["Mn", "1a", 0, 0, 0], ["Ga", "1a", 0.2412, 0.7315, 0.4869], ["Ga", "1a", 0.4842, 0.4854, 0.9931], ["Se", "1a", 0.104, 0.5861, 0.7231], ["Se", "1a", 0.6048, 0.1196, 0.7238], ["Se", "1a", 0.8573, 0.8676, 0.2614], ["S", "1a", 0.372, 0.3828, 0.2475]], "relaxed_in": "r²SCAN", "starting_structure": "a calculated one from the Open Quantum Materials Database", "slab": {"atoms": 56, "thickness_A": 20.0, "surface_cell": {"a": 5.62, "b": 12.13, "gamma": 90.8}}}, "values": {"mean_surface_energy_J_per_m2": null, "ionisation_energy_eV": null, "electron_affinity_eV": null}, "ground_state": {"method": "r²SCAN", "program": "dft", "energy_above_hull_meV_per_atom": 4, "magnetic_order": "antiferromagnetic"}, "notes_on_the_results": {"notes": ["As cut, the slab has an electric field inside, from a polar cut or from charge that passes between its sides, and it wasn't relaxed. Another termination of this face needn't have one. Such a field tilts a slab's levels, and makes its energy depend on its thickness. So its figures are unreliable, and none is given as a value.", "The remaining notes are on the crystal's structure and ground state.", "Without a U, the gap in r²SCAN of a compound with moments on an open d shell can be several times too narrow."], "on_the_method": {"known_error": "None applies, since it gives no value."}}, "run_times": {"this_property": ["The learned potential PET-OMat, first guess at the structure, which DFT may not use (14 atoms): 7 s on 4 vCPUs (AMD EPYC).", "The learned potential PET-OMat, screening and relaxations of candidate slabs, 6 runs (at most 96 atoms): from 64 s (1 face) to 3.3 min (13 faces) on 16 vCPUs, summing to 11 min.", "r²SCAN single point, 33 runs (spin-polarised): from 9 s (14 atoms, 40 k-points) to 13 min (70 atoms, 54 k-points, cell with vacuum) on 16 vCPUs, summing to 1.8 h.", "r²SCAN single point (14 atoms, 30 k-points, spin-polarised): 33 s on 4 vCPUs (Intel Xeon).", "r²SCAN relaxation in a fixed cell, 2 runs (4 k-points, spin-polarised, cell with vacuum): 4.1 min (56 atoms, 12 steps) and 4.1 min (84 atoms, 7 steps) on 16 vCPUs (AMD EPYC).", "r²SCAN single point with band energies (84 atoms, 9 k-points, bands at 14 k-points, spin-polarised, cell with vacuum): 6.0 min on 16 vCPUs (AMD EPYC).", "r²SCAN single point with band energies (14 atoms, 24 k-points, bands at 1 k-point, spin-polarised): 34 s on 4 vCPUs (AMD EPYC).", "HSE06 single point with band energies (14 atoms, 24 k-points, bands at 5 k-points, spin-polarised): 55 s on 16 vCPUs (AMD EPYC).", "HSE06 single point (56 atoms, 4 k-points, spin-polarised, cell with vacuum): 11 min on 16 vCPUs (AMD EPYC).", "Together these used 39 vCPU-hours.", "These runs were for 9 cuts of its faces together."]}}